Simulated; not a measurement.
{"formula": "Li3Ca2TaS6", "space_group": "C2/m", "property": "band gap", "method": {"name": "HSE06, without phonons or spin–orbit coupling, but for the values that name the coupling", "program": "dft", "known_error": "In our tests on 150 semiconductors to which it gave 1 to 4 eV, HSE06 missed the measured gap by 0.3 eV on average, and was up to about 1 eV too narrow in ionic ones."}, "notes": ["The change that spin–orbit coupling makes to the gap is from HSE06 made self-consistent with it.", "In our tests on 16 gaps under 4 eV, HSE06 with the coupling was 0.2 eV narrower than measured on average, and it can be 1 eV narrower in an ionic crystal.", "Coordinates of k are in the reciprocal axes of the conventional cell."], "structure": {"cell": {"a": 6.652, "b": 11.699, "c": 6.415, "beta": 109.27}, "sites": [["Li", "2a", 0, 0, 0], ["Li", "4g", 0, 0.3588, 0], ["Ca", "4h", 0, 0.1696, 0.5], ["Ta", "2d", 0, 0.5, 0.5], ["S", "4i", 0.2715, 0, 0.7357], ["S", "8j", 0.2261, 0.3522, 0.7452]], "relaxed_in": "r²SCAN", "starting_structure": "a calculated one from the Alexandria database"}, "values": {"band_gap_eV": 2.25, "gap_type": "indirect", "valence_top_at": "Γ", "conduction_bottom_at": "zone-boundary point k = (0.5, 0.5, −0.5)", "least_direct_gap_eV": 2.6, "least_direct_gap_at": "Γ", "band_gap_with_spin_orbit_eV": 2.18, "least_direct_gap_with_spin_orbit_eV": 2.48}, "ground_state": {"method": "r²SCAN", "program": "dft", "energy_above_hull_meV_per_atom": 40, "band_gap_eV": 1.69, "band_gap_with_spin_orbit_eV": 1.63, "magnetic_order": "none"}, "run_times": {"this_property": ["HSE06 single point with band energies, 2 runs (12 atoms): 10 s (3×3×3 k-mesh, bands at 1 k-point) and 21 s (36 k-points, bands at 4 k-points) on 16 vCPUs (Intel Xeon).", "HSE06+SOC single point with band energies (12 atoms, 3×3×3 k-mesh, bands at 1 k-point): 53 s on 16 vCPUs (Intel Xeon).", "Together these used 22 vCPU-minutes."]}}